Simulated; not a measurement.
{"formula": "C10H8FeN4O2", "space_group": "P-1", "property": "Mössbauer parameters", "of": {"nucleus": "57Fe"}, "method": {"name": "r²SCAN+rVV10", "program": "dft", "known_error": "In our tests its isomer shifts missed 37 measured ones by 0.07 mm/s on average, and its splittings were typically a quarter off, but far more in FeSi, FeP and FeSe and where d orbitals are nearly degenerate."}, "notes": ["The parameters are for atoms at rest. Velocities are for the γ ray of 14.41 keV. The splitting has the sign of eQVzz, for the excited level's tabulated quadrupole moment Q of +160 mb (Stone, IAEA, INDC(NDS)-0833, 2021).", "The isomer shift is against α-iron, at room temperature, from the density at the nucleus by a straight line that is fitted to the measured shifts of 37 sites."], "caution": "The crystal's structure or ground state is in some doubt; see the notes after the results.", "values": {"sites": {"Fe": {"isomer_shift_mm_per_s": -0.11, "quadrupole_splitting_mm_per_s": -0.77, "Vzz_1e21_V_per_m2": -4.54, "asymmetry": 0.35, "Vzz_axis": "at 89° to its shortest bond (to N)"}}}, "structure": {"cell": {"a": 7.347, "b": 8.756, "c": 8.924, "alpha": 78.34, "beta": 72.61, "gamma": 69.87}, "sites": [["Fe", "2i", 0.0328, 0.1914, 0.2065], ["C", "2i", 0.0739, 0.3183, 0.8677], ["C", "2i", 0.1632, 0.3146, 0.7077], ["C", "2i", 0.1987, 0.8408, 0.3185], ["C", "2i", 0.2589, 0.0485, 0.9228], ["C", "2i", 0.2911, 0.9146, 0.0482], ["C", "2i", 0.3093, 0.1725, 0.6552], ["C", "2i", 0.3247, 0.6826, 0.3031], ["C", "2i", 0.3577, 0.0379, 0.764], ["C", "2i", 0.4204, 0.7574, 0.0243], ["C", "2i", 0.438, 0.6405, 0.1535], ["O", "2i", 0.2111, 0.36, 0.326], ["O", "2i", 0.3746, 0.6999, 0.6469], ["N", "2i", 0.1214, 0.1888, 0.9742], ["N", "2i", 0.1466, 0.2828, 0.2707], ["N", "2i", 0.182, 0.9555, 0.1942], ["N", "2i", 0.2066, 0.7581, 0.7184], ["H", "2i", -0.0379, 0.4273, 0.9141], ["H", "2i", 0.1085, 0.8788, 0.4332], ["H", "2i", 0.1188, 0.4215, 0.6261], ["H", "2i", 0.335, 0.5943, 0.4066], ["H", "2i", 0.3843, 0.1692, 0.531], ["H", "2i", 0.4703, 0.9255, 0.7271], ["H", "2i", 0.5056, 0.7281, 0.9064], ["H", "2i", 0.4609, 0.4823, 0.8606]], "relaxed_in": "r²SCAN+rVV10", "starting_structure": "a measured one from the Crystallography Open Database"}, "ground_state": {"method": "r²SCAN+rVV10", "program": "dft", "energy_above_hull_meV_per_atom": 350, "magnetic_order": "none"}, "notes_on_the_results": {"notes": ["By Löwdin's projections, Fe's d orbitals hold 6.70 electrons, and dxy + dx²−y² − (dxz + dyz)/2 − dz² is −0.52, with z along the axis of Vzz. These counts move charge from anions to cations, so they compare only between sites with like neighbours, and to about 0.03 electron. A positive imbalance makes Vzz more positive, but uneven p orbitals, which aren't counted, often outweigh it.", "The remaining notes are on the crystal's structure and ground state.", "Its volume ends 7% smaller than in the measured structure from which it began. The calculation leaves out thermal and zero-point expansion.", "In our tests on crystals of molecules, so narrow a gap in r²SCAN+rVV10 was typically 40 to 50% narrower than HSE06's."]}, "run_times": {"this_property": ["r²SCAN+rVV10 single point with electric field gradients (50 atoms, 80 k-points): 28 s on 16 vCPUs (AMD EPYC).", "r²SCAN+rVV10 single point (50 atoms, 80 k-points): 42 s on 16 vCPUs (AMD EPYC).", "Together these used 19 vCPU-minutes."]}}